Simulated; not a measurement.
{"step": "Ru(chd)(CO)* → Ru(chd)* + CO*", "abbreviations": {"chd": "1,3-cyclohexadiene, C6H8"}, "face": "Ru(0001)", "about": "Part of a network of reactions for the thermal atomic layer deposition of Ru on itself. The slab was cut from the crystal at rev-vdW-DF2's lattice (a = 2.711, c = 4.276 Å), and is 6.4 Å thick, with its lowest 50% of atoms held. In rev-vdW-DF2's tests of this slab with Cl, CO and an adatom, a finer k-mesh than the energies' moved an energy of adsorption by up to 0.01 eV (0.5%), a wider cell (where the site was the same) by 0.01 eV (0.6%), and more held layers by 0.07 eV (3.3%), where the percentages are of those energies' mean size.", "method": "Plane-wave PAW DFT in our DFT code. rev-vdW-DF2 made the structures and vibrations, from starts that learned potentials proposed, and r²SCAN+rVV10, optB88-vdW and RPBE are single points on those structures. optB88-vdW is close kin to rev-vdW-DF2, so their agreement shows little, and RPBE has no dispersion, so it binds large fragments too weakly. A star marks what is adsorbed. Each fragment is alone in its cell on a clean face, where a film that grows is crowded and rough. Energies are electronic, with no zero-point energy unless they say so. The slab is Ru64, with its lowest 32 atoms held, in a cell of 1.02 nm² by 25 Å, with a dipole correction. Its k-mesh is 2×2 shifted for structures and 3×3 shifted for energies, which are extrapolated from a Gaussian smearing of 0.2 eV. Each energy had a search for lower electronic states. rev-vdW-DF2's also tested for a magnet, and the other methods have spin only where it found one. Wavenumbers are with the slab held still, so by the reduced mass the stretch of a bond to one of its atoms is too low, by up to about half where that atom is much the lighter. Reactants and products are each at their lowest found, and apart, from runs that aren't among those timed here. Atoms count as bonded within 1.22 times the sum of their covalent radii plus 0.1 Å, and hollows of different stacking aren't told apart.", "search": "The learned potential PET-MAD began 18 scans and 40 guesses with the bonds half made, and refined the lowest, which it also tried at 24 other places. DFT tried 4 of the lowest paths, and a lower one may exist. Moves between sites and conformers are taken to be faster than the step. One calculator jumped between all these structures, which is the likely cause of any warning on its trajectory's energy.", "known_errors": ["Against 15 barriers of small molecules on Ru, Rh, Ir and NiAl, derived from measurements (three are those of functionals that match molecular beams, one of them RPBE), the mean absolute error was 0.41 eV (46% of the mean size) in rev-vdW-DF2, 0.50 (55%) in r²SCAN+rVV10, 0.35 (39%) in optB88-vdW and 0.16 (18%) in RPBE. On average rev-vdW-DF2 put the 7 from the gas 0.56 eV (77%) too low, the 5 splittings on the surface 0.29 eV (31%) too low and the 3 recombinations 0.28 eV (22%) too high. In rev-vdW-DF2, 29 differences between them of over 0.2 eV (0.87 on average) were 58% off, and 86% had the right sign. So rev-vdW-DF2 missed our pass mark (0.2 eV and 25%, with differences under 50% off and 85% right in sign). RPBE met it. Trends between faces are barely tested. No measured case had a halogen, a precursor or a large ligand, or was on Mo or a silicide.", "In all 26 whole reactions that were checked against tabulated enthalpies (of metal halides, carbonyls and RuO₄), all four methods put the way from the gaseous precursor to the film too far uphill, by a mean 1.6 to 1.9 eV a molecule (47% to 57% of the mean size). Their spread doesn't show this error, and how it's shared among the steps is unknown.", "A random 162 steps were searched again on PET-MAD alone, about three times as hard and from another seed. In rev-vdW-DF2 its top was over 0.1 eV lower (about 14% of a typical barrier) in 24, and that much higher in 11. Only 10 of the lower ones were converged saddles that lead to the products, and those were at most 0.5 eV lower.", "As a test of the program alone, VASP made r²SCAN+rVV10 single points on the same structures for 1099 steps of smaller fragments without spin. Its barriers differed from our DFT code's by a mean 0.004 eV (0.6% of their mean size), and by at most 0.03."], "outcome": "The top is a saddle that was converged on DFT's forces, with a negative curvature along its mode. DFT relaxations from its two sides gave the structures before and after it. Those could stop at 0.05 eV/Å, so either may be a shelf and no true minimum.", "top_above_the_reactants_eV": {"rev-vdW-DF2": 0.49, "r²SCAN+rVV10": 0.62, "optB88-vdW": 0.29, "RPBE": -0.2, "range": "0.82 eV, 205% of their mean size (0.33 eV without RPBE)"}, "reaction_energy_eV": {"rev-vdW-DF2": 0.06, "r²SCAN+rVV10": 0.17, "optB88-vdW": -0.14, "RPBE": -0.87, "range": "1.04 eV, 335% of their mean size (0.31 eV without RPBE)", "signs": "differ"}, "rates": {"about": "By transition-state theory, at kT/h over the highest in free energy of the top and the two sides, with no tunnelling, diffusion or count of equivalent paths. Where two fragments meet, a constant is per site, and is to be multiplied by both coverages. The adsorbate's atoms vibrate harmonically on a rigid slab, with imaginary modes and those under 50 cm⁻¹ raised to that, which understates the entropy of what is loosely bound.", "°C": [200, 300, 400], "forward": {"rev-vdW-DF2_zero_point_change_to_the_top_eV": 0.08, "rev-vdW-DF2_prefactor_over_the_top_at_300_°C_per_s": "1.0e+14", "log10_rate_constant_per_s": {"rev-vdW-DF2": [7.9, 9.0, 9.7], "r²SCAN+rVV10": [6.5, 7.8, 8.8], "optB88-vdW": [10.0, 10.7, 11.3], "RPBE": [13.0, 13.1, 13.1], "range": [6.5, 5.3, 4.3], "range_without_RPBE": [3.5, 2.9, 2.5]}}, "backward": {"rev-vdW-DF2_zero_point_change_to_the_top_eV": -0.05, "rev-vdW-DF2_prefactor_over_the_top_at_300_°C_per_s": "9.4e+11", "log10_rate_constant_per_s": {"rev-vdW-DF2": [7.9, 8.6, 9.1], "r²SCAN+rVV10": [7.6, 8.4, 8.9], "optB88-vdW": [7.9, 8.6, 9.1], "RPBE": [3.1, 4.5, 5.6], "range": [4.8, 4.1, 3.5], "range_without_RPBE": [0.3, 0.2, 0.2]}}}, "in_rev-vdW-DF2": {"apart": {"Ru(chd)(CO)*": "Ru to 4 Ru; C to 3 Ru (×2); H to 1 Ru; C to 1 Ru (×2); O to 1 Ru", "Ru(chd)*": "Ru to 3 Ru", "CO*": "C to 1 Ru"}, "along_the_path": {"before": {"eV_against_the_top_on_the_structures_mesh": -0.25, "parting_Ru1–C16_Å": 2.01, "bonded": "Ru to 3 Ru; H to 1 Ru; C to 1 Ru"}, "top": {"eV_against_the_top_on_the_structures_mesh": 0.0, "parting_Ru1–C16_Å": 2.62, "bonded": "Ru to 4 Ru; C to 1 Ru"}, "after": {"eV_against_the_top_on_the_structures_mesh": -0.06, "parting_Ru1–C16_Å": 3.26, "bonded": "Ru to 3 Ru; C to 1 Ru"}}, "at_the_top": {"bonds_to_the_slab_Å": {"Ru1–Ru(s)": [2.42, 2.48, 2.84, 3.14], "C16–Ru(s)": [1.89]}, "own_bonds_Å": {"Ru1–C2": 2.19, "Ru1–C4": 2.13, "C2–C4": 1.44, "Ru1–C6": 2.25, "C4–C6": 1.43, "C6–C8": 1.51, "C8–C11": 1.54, "Ru1–C14": 2.33, "C2–C14": 1.41, "C11–C14": 1.5, "C16–O17": 1.17}, "bader_charge_e": -0.16, "bader_charges_e": {"Ru1": 0.32, "C2": -0.1, "C4": -0.11, "C6": -0.12, "C8": 0.05, "C11": 0.05, "C14": -0.09, "C16": 0.77, "O17": -1.13}, "work_function_eV": {"clean": 5.3, "with_it": 4.45}, "d_band_centre_of_the_bonded_atoms_when_clean_eV": -1.46, "largest_move_of_a_slab_atom_Å": 0.19, "wavenumbers_cm-1": "63i 42 49 55 82 106 115 154 174 215 242 318 326 411 422 443 513 525 564 741 779 803 830 863 879 902 961 980 982 1055 1100 1122 1144 1196 1259 1290 1317 1379 1383 1395 1417 1451 1855 2742 2832 2894 2912 2966 3071 3076 3094", "structure_Å": "Ru1 0.00 0.00 1.98; C2 0.24 0.13 4.15; H3 0.56 -0.79 4.64; C4 -1.13 0.31 3.76; H5 -1.88 -0.45 3.98; C6 -1.40 1.45 2.96; H7 -2.44 1.56 2.59; C8 -0.67 2.75 3.23; H9 -0.81 3.45 2.38; H10 -1.16 3.25 4.09; C11 0.82 2.53 3.50; H12 1.15 3.09 4.39; H13 1.42 2.94 2.66; C14 1.17 1.08 3.68; H15 2.24 0.84 3.78; C16 2.20 -1.41 2.03; O17 2.56 -1.74 3.09; Ru(s) -0.91 -1.13 0.04; Ru(s) -2.13 1.25 0.05; Ru(s) 1.92 -1.08 0.19; Ru(s) 0.56 1.39 0.00"}}, "notes": ["In RPBE the top lies below the reactants or the products, so the barrier is only the rise to the higher of those."], "doubts": ["Some of these results are doubtful; see the notes after them."], "notes_on_the_results": {"doubts": ["Ru(chd)(CO)* has a ring that lies on the slab, and holds its Ru by only one carbon, so it's well on the way to splitting."]}, "run_times": ["a search for a fragment's poses with the learned potential PET-MAD (81 atoms): 248 s on 16 vCPUs (AMD EPYC).", "a search for a step's saddles with the learned potential PET-MAD (81 atoms): 816 s on 16 vCPUs (AMD EPYC).", "rev-vdW-DF2 search for a saddle and its ends in our DFT code, with the learned potential PET-MAD choosing the steps (81 atoms): 1,159 s on 16 vCPUs (AMD EPYC).", "rev-vdW-DF2 relaxation of a slab in our DFT code (64 atoms): 29 s on 16 vCPUs (AMD EPYC).", "rev-vdW-DF2 single point on a slab in our DFT code, with a search for lower electronic states, 3 runs (64 to 81 atoms): 18 to 319 s each on 16 vCPUs (AMD EPYC).", "r²SCAN+rVV10 single point on a slab in our DFT code, with a search for lower electronic states, 2 runs (64 to 81 atoms): 115 to 138 s each on 16 vCPUs (AMD EPYC).", "optB88-vdW single point on a slab in our DFT code, with a search for lower electronic states, 2 runs (64 to 81 atoms): 35 to 53 s each on 16 vCPUs (AMD EPYC).", "RPBE single point on a slab in our DFT code, with a search for lower electronic states, 2 runs (64 to 81 atoms): 31 to 53 s each on 16 vCPUs (AMD EPYC).", "rev-vdW-DF2 force constants of an adsorbate by finite differences in our DFT code, 3 runs (81 atoms): 412 to 496 s each on 16 vCPUs (AMD EPYC)."]}